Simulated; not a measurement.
{"formula": "Cs2KTlF6", "space_group": "Fm-3m", "property": "orbital make-up of the electronic states", "method": {"name": "r²SCAN, with Löwdin's projections of the states", "program": "our DFT code", "known_error": "In our tests on 61 crystals, our DFT code and VASP agreed within 0.05 eV on a centre and 1 point on a share nine times in ten, but another choice of orbitals often changes a share by 10 to 60% of itself, and typically moves a centre by 0.1 eV, or by 0.3 for an early metal's d and 0.7 for a metal's p."}, "notes": ["Our DFT code projects the states on free atoms' orbitals, made orthogonal by Löwdin's method, and our own script averages over energy, so counts and shares are approximate.", "A shell's centre is the mean energy of the middle 80% of its filled states, over all its element's atoms, and its marks are the means around their 10% and 90% points. Its count includes its share of the bonds, so a formally empty shell has one too.", "What a shell has below the lowest energy that is counted, as in the 2s bands of N, O and F, is left out, so its count can be short.", "Energies are from the valence-band top, and states are counted down to −12 eV, or −17 for Cs 5p, K 3p and Tl 6s. A shell may have gaps between its marks, so its centre is a mean and needn't be a level. Weight in a distant band can pull a mark far out, and the centre too.", "The shares of the highest filled and the lowest empty state are means over any states that are degenerate with them. Those within 0.3 eV can differ, since a flatter band nearby can outweigh that state.", "The rest of the states lies in shells that aren't named, such as most elements' outer s, or in no orbital, as between the atoms. At the lowest empty state it is so large that the named shells are a poor description. Most metals' empty p shells aren't projected on, so their neighbours' counts and shares take in part of that weight.", "The empty d shell of Cs isn't projected on, so the other atoms' shares take in part of that weight.", "These states are calculated without spin–orbit coupling, which would split Cs 5p and Tl 6p.", "The remaining notes are on the crystal's structure and ground state.", "The gap of a halide in r²SCAN is typically 25 to 35% too narrow, by our tests."], "structure": {"cell": {"a": 9.394}, "sites": [["Cs", "8c", 0.25, 0.25, 0.25], ["K", "4a", 0, 0, 0], ["Tl", "4b", 0.5, 0.5, 0.5], ["F", "24e", 0.2693, 0, 0]], "relaxed_in": "r²SCAN", "starting_structure": "a calculated one from the Materials Project"}, "values": {"filled_shells": {"Cs 5p": {"electrons_per_atom": 5.9, "centre_eV": -4.91, "lower_mark_eV": -5.1, "upper_mark_eV": -4.5}, "K 3p": {"electrons_per_atom": 6.0, "centre_eV": -9.32, "lower_mark_eV": -9.4, "upper_mark_eV": -9.1}, "Tl 6s": {"electrons_per_atom": 0.6, "centre_eV": -4.15, "lower_mark_eV": -4.3, "upper_mark_eV": -4.1}, "Tl 6p": {"electrons_per_atom": 0.6, "centre_eV": -2.28, "lower_mark_eV": -4.9, "upper_mark_eV": -1.7}, "F 2p": {"electrons_per_atom": 5.7, "centre_eV": -1.03, "lower_mark_eV": -2.7, "upper_mark_eV": -0.4}}, "shares_within_0.3_eV_of_the_valence_band_top_percent": {"F 2p": 88, "the rest": 12}, "shares_within_0.3_eV_of_the_conduction_band_bottom_percent": {"Tl 6s": 39, "F 2p": 27, "the rest": 34}, "shares_of_the_highest_filled_state_percent": {"F 2p": 89, "the rest": 11}, "shares_of_the_lowest_empty_state_percent": {"Tl 6s": 35, "F 2p": 24, "the rest": 41}}, "ground_state": {"method": "r²SCAN", "program": "our DFT code", "energy_above_hull_meV_per_atom": 0, "magnetic_order": "none"}, "notes_on_the_results": {"notes": ["The highest energy at which Cs 5p holds most of the states is −4.68 eV, and the next band begins 0.35 eV above that. The highest energy at which K 3p holds most of the states is −9.28 eV, and the next band begins 1.05 eV above that."]}, "run_times": {"this_property": ["Our DFT code, r²SCAN single point with density of states (10 atoms, 5×5×5 k-mesh, 10×10×10 k-mesh for the density of states): 6 s on 16 vCPUs (Intel Xeon)."]}}